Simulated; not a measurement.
{"formula": "YBiIrO6", "space_group": "P-31c", "property": "magnetic ground state among collinear orders", "method": {"name": "r²SCAN", "program": "dft", "known_error": "On insulators without a U in our tests, it told rightly whether a magnet has a net moment or is an antiferromagnet in 124 of 135, missed measured ordered moments by 0.4 μB on average, and gave an order to 9 of 22 that really have none. Its competing phases and elements may have used one too. Put on one zero, their energies agreed within 0.13 meV per atom in nine of ten, but about one magnetic run in fifty ended in another state."}, "notes": ["The moments are spins alone, and a site's is that within a sphere whose radius is about 0.4 of its atom's shortest bond. That holds only a third to three quarters of a 4d or 5d ion's spin.", "The values with spin–orbit coupling rest on a further run, with no atom moved and the spins started along c. All the others leave it out.", "The ground state's two gaps alone don't show whether spin–orbit coupling has inverted the bands.", "With spin–orbit coupling a gap in r²SCAN is usually too narrow, unless the bands are inverted, so it needn't be nearer the real one than the gap without.", "The magnetic orders were compared without spin–orbit coupling, which is strong on Ir, and can change which is lowest."], "caution": "Some of these results are doubtful; see the notes after them.", "structure": {"cell": {"a": 5.529, "c": 9.447}, "sites": [["Y", "2c", "1/3", "2/3", 0.25], ["Bi", "2b", 0, 0, 0], ["Ir", "2d", "2/3", "1/3", 0.25], ["O", "12i", 0.0413, 0.3787, 0.6346]], "relaxed_in": "r²SCAN", "starting_structure": "a calculated one from the Alexandria database"}, "values": {"magnetic_order": "antiferromagnetic", "kind_of_order_is_decided_in_this_method": true, "net_moment_μB_per_formula_unit": 0.0, "site_moments_μB": {"Ir": [1.05, -1.05], "O": [0.15, -0.15]}, "with_spin_orbit": {"sizes_of_spin_moments_μB": {"Ir": 0.95, "O": 0.14}}, "without_it_on_the_same_k_points": {"sizes_of_spin_moments_μB": {"Ir": 1.06, "O": 0.15}}, "list_of_orders": [{"order": "the ground state's order (spins opposed in none of the Ir–Ir pairs at 5.53 Å and all at 5.70 Å)", "energy_meV_per_magnetic_atom": -76}, {"order": "spins opposed in 2/3 of the Ir–Ir pairs at 5.53 Å and 1/3 at 5.70 Å", "energy_meV_per_magnetic_atom": -71}, {"order": "spins opposed in 2/3 of the Ir–Ir pairs at 5.53 Å and half at 5.70 Å", "energy_meV_per_magnetic_atom": -67}, {"order": "spins opposed in 2/3 of the Ir–Ir pairs at 5.53 Å and 2/3 at 5.70 Å", "energy_meV_per_magnetic_atom": -63}, {"order": "parallel spins", "energy_meV_per_magnetic_atom": 0}]}, "ground_state": {"method": "r²SCAN", "program": "dft", "energy_above_hull_meV_per_atom": 85}, "notes_on_the_results": {"notes": ["By their coarse meshes of k-points, the list's energies can be several meV off.", "Spins are parallel out to 5.53 Å, and opposed in all of the Ir–Ir pairs at 5.70 Å and in all at 7.94 Å. The spins form alternating (001) layers, 4.7 Å apart.", "This is the lowest state found from seven collinear starts. The list's distances and energies, per Ir, are from rougher runs with fewer k-points, on the structure relaxed from parallel spins. With the full k-points, and relaxed only where that promised a gain, this state lies 76 meV per Ir below parallel spins. Relaxing this order promised next to no gain, so its structure is the one to which the parallel start relaxed. The list leaves out further states, from −41 up. In the list, the state at 0 is a metal.", "Without a U, the gap in r²SCAN of a compound with moments on an open d shell can be several times too narrow."]}}